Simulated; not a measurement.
{"film": "hydrogenated amorphous silicon carbide (SiC:H) with 42% H", "guest": "Fe", "charge": "0", "method": "Plane-wave PAW DFT in our DFT code, at Γ, in fixed periodic cells with one added atom of the guest. Many starts were proposed by a learned potential, and r²SCAN found every structure here, with a cutoff of 330 eV, coarse grids and a held total spin. Energies are single points at those structures, with a free spin and the program's search for lower electronic states, in r²SCAN, r²SCAN+rVV10 and PBEsol at 570 eV, and in HSE06 and DD-PBE0 at 510 eV. (The cutoffs are smooth, and the program's warnings quote their upper ends, 10% higher.) Another method may prefer another site, spin or path than r²SCAN's. DD-PBE0 is PBE0 with 1/ε∞ of exact exchange, here 0.24. A full shell with a wide gap was tested for a magnetic state only in r²SCAN. There is no spin–orbit coupling, and no thermal or zero-point term. A cell's highest filled and lowest empty Kohn–Sham levels are given where they lie at the guest, shifted for its images, which can put them outside the gap.", "cells": "The film is modelled by 5 periodic cells, with no surface, which were chosen from 12 for a low energy and a wide gap. Each was built from chosen groups, with no dangling bond, by Wooten, Winer and Weaire's bond switching on our own rough springs, at a chosen 1.95 g/cm³, so its chemistry is assumed, and a deposited film has more defects. The learned potential PET-MAD-S 1.6 then relaxed each, with or without a brief anneal, and kept whichever of 70 or more local disturbances lowered it, and r²SCAN+rVV10 relaxed it to zero stress. This record uses 3 of them.", "check_against_measurements": "This film and charge haven't been checked. In the method's main check, which it missed, singly charged ions' barriers in SiO₂ and As₂Se₃ were about a quarter too low. Six looser comparisons were from 56% too low to 31% too high, and four disputed or doubtful measurements were missed by factors of 2 to 9.", "known_errors": "Cells' barriers scatter by a median 21% of their mean. A missed chain leaves a barrier too high, and a missed site too low. Searched twice as hard from another seed, 11 barriers under 2.8 eV moved by a mean of 7% (37% at worst). Higher ones are usually too high: 11 moved by a mean of 12% (39% at worst), mostly downwards. The RPA, at r²SCAN's structures, differed from 113 full shells' barriers by a mean of 4%, and VASP's r²SCAN from 14 barriers by 1%. In cells four times as large, 9 barriers at charge +1 moved by a mean of 1.4%, and 3 other saddles weren't found again. Real films have rarer and deeper traps, and other defects, than a few small cells do.", "film_alone": {"atoms_in_a_cell": {"Si": 40, "C": 44, "H": 60}, "density_g_per_cm3": 1.98, "r²SCAN_permittivity_at_Γ_as_a_median_of_three_cells": {"static": 5.76, "optical": 4.25}, "gap_at_Γ_eV": {"r²SCAN": 3.09, "r²SCAN+rVV10": 3.06, "PBEsol": 2.67, "HSE06": 3.7, "DD-PBE0": 4.37}}, "definitions": "A cell's barrier is the highest top on the lowest chain of hops found that takes the guest from its lowest site to a site at least 10 Å away, and counts from the lowest site. The search, in r²SCAN, pulled the guest from the low sites in many directions, ran elastic bands between some of them, converged the saddles that mattered, and relaxed to both sides of each. The other methods were run only at the first site and r²SCAN's one or two highest tops, so they can miss their own highest. It's that atom's own barrier, with no field and no other defect. The charge is the whole cell's, and the barrier has no correction for its images. The film's strain energy is that of its atoms as they stand, with the guest taken away, over the untouched film. Its lasting change compares the last site with the first, each emptied and relaxed. Two of the film's atoms count as bonded up to 0.33 Å over their covalent radii's sum, unless both are Si, Ge, B or P and they share two or more N, O or C neighbours. A bond is listed as broken or made only if their distance also changes by over 0.5 Å, and a metal's contacts with metals, Si or Ge aren't listed.", "this_charge's_mean_energy_over_the_stablest_at_mid-gap_eV": {"r²SCAN": 0.0, "HSE06": 0.0}, "mean_barrier_eV": {"r²SCAN": 2.14, "r²SCAN+rVV10": 2.13, "PBEsol": 2.3, "HSE06": 2.15, "DD-PBE0": 2.15}, "methods_spread_percent_of_r²SCAN's": 8, "methods_agree_on_the_cells'_order": false, "rates": {"about": "log₁₀ of the rate a second of such a move, from each method's mean barrier, with an assumed prefactor of 10¹³ a second, no field, and the film and the charge unchanged. An error of 0.2 eV is 1.5 powers of ten at 400 °C.", "100 °C": {"r²SCAN": -15.9, "r²SCAN+rVV10": -15.8, "PBEsol": -18.1, "HSE06": -16.0, "DD-PBE0": -16.0, "r²SCAN's_slowest_and_fastest_cells": [-20.7, -10.0]}, "400 °C": {"r²SCAN": -3.0, "r²SCAN+rVV10": -2.9, "PBEsol": -4.2, "HSE06": -3.1, "DD-PBE0": -3.1, "r²SCAN's_slowest_and_fastest_cells": [-5.7, 0.2]}}, "by_cell": {"cell 1": {"search": "195 pulls and 16 bands met 107 sites and 16 converged saddles, in 9,378 force calls, of which the last 4,380 gained little or nothing.", "barrier_eV": {"r²SCAN": 2.49, "r²SCAN+rVV10": 2.49, "PBEsol": 2.6, "HSE06": 2.37, "DD-PBE0": 2.38}, "r²SCAN": {"lowest_site": {"film's_bonds_changed": "none", "neighbours_Å": "H 1.57, H 1.72, H 2.19, Si 2.21, C 2.21", "cell's_moment_μB": 2.0, "guest's_Hirshfeld_moment_μB": 1.79, "highest_filled_level": {"over_the_film's_valence_edge_eV": 0.71, "share_on_the_guest": 0.35}, "lowest_empty_level": {"over_the_film's_valence_edge_eV": 2.59, "share_on_the_guest": 0.54}, "film's_strain_energy_eV": 1.52, "atoms_within_3.6_Å_of_the_guest_xyz": "H 0.92 0.68 1.08; H 1.30 -1.10 -0.26; Si 0.89 -0.82 -1.81; H -0.14 -2.13 0.53; Si -0.83 1.18 -1.67; C -2.08 0.66 -0.31; Si 0.56 2.18 0.09; H -1.89 1.09 0.68; H 2.79 -0.24 0.89; Si -2.90 -1.03 -0.18; C -0.44 -3.18 0.62; H -1.19 2.47 1.88; C -0.26 2.95 -1.59; C -0.24 2.99 1.73; C 2.22 2.71 -0.69"}, "highest_top": {"distance_from_the_lowest_site_Å": 3.9, "film's_bonds_changed_since_then": "none", "neighbours_Å": "H 1.80, Si 2.12, Si 2.23, C 2.43, Si 2.85", "cell's_moment_μB": 2.0, "guest's_Hirshfeld_moment_μB": 1.95, "highest_filled_level": {"over_the_film's_valence_edge_eV": 1.65, "share_on_the_guest": 0.75}, "film's_strain_energy_eV": 0.93, "atoms_within_3.6_Å_of_the_guest_xyz": "H -0.82 -1.08 1.19; Si -0.16 1.85 -1.03; Si -2.00 0.88 0.46; H 1.75 -1.37 0.64; C -0.03 0.42 -2.39; C 2.42 -0.82 -0.02; C -1.04 -2.16 0.96; H 2.16 -1.06 -1.05; H 0.92 -0.10 -2.49; C 1.35 2.37 -0.02; H -0.14 -2.72 0.73; Si 2.65 1.04 0.19; C -2.75 -0.48 -0.82; Si -1.76 -0.52 -2.42; H -2.32 0.57 1.89; H 1.54 -0.90 2.55; H -0.06 1.37 2.86; H 0.92 -2.73 -1.69; Si -2.48 -2.26 -0.25"}, "hops": [{"top_eV": 2.0, "neighbours_at_the_top_Å": "H 1.58, H 1.81, Si 2.40, Si 2.93", "next_site_eV": 1.57, "neighbours_there_Å": "H 1.64, H 1.85, C 2.21, Si 2.33, Si 2.35", "guest_moves_Å": 2.9, "film's_largest_move_Å": 0.7, "lesser_sites_passed": 1}, {"top_eV": 2.49, "neighbours_at_the_top_Å": "H 1.80, Si 2.12, Si 2.23, C 2.43, Si 2.85", "next_site_eV": 1.08, "neighbours_there_Å": "H 1.97, C 2.08, Si 2.16, C 2.24, Si 2.28, Si 2.29", "guest_moves_Å": 2.6, "film's_largest_move_Å": 0.7, "lesser_sites_passed": 1}, {"top_eV": 2.29, "neighbours_at_the_top_Å": "C 1.93, Si 2.10, H 2.14, Si 2.46", "next_site_eV": 1.11, "neighbours_there_Å": "H 1.65, H 1.74, H 1.75, Si 2.09, C 2.33", "guest_moves_Å": 4.4, "film's_largest_move_Å": 0.7, "lesser_sites_passed": 4}, {"top_eV": 1.53, "top_is": "the highest point of a pull or a band, as no saddle converged", "neighbours_at_the_top_Å": "H 1.58, H 1.63, Si 2.07, C 2.38", "next_site_eV": 0.93, "neighbours_there_Å": "H 1.59, H 1.61, H 1.68, Si 2.13, C 2.51", "guest_moves_Å": 1.6, "film's_largest_move_Å": 0.8}, {"top_eV": 1.21, "top_is": "the highest point of a pull or a band, as no saddle converged", "neighbours_at_the_top_Å": "H 1.58, H 1.60, H 1.67, Si 2.17", "next_site_eV": 0.88, "neighbours_there_Å": "H 1.57, H 1.60, H 1.72, H 2.01", "guest_moves_Å": 0.7, "film's_largest_move_Å": 0.6}, {"top_eV": 1.84, "neighbours_at_the_top_Å": "H 1.52, H 1.77, H 1.85", "next_site_eV": 1.71, "neighbours_there_Å": "H 1.52, H 1.62, H 1.87, H 2.15", "guest_moves_Å": 1.7, "film's_largest_move_Å": 0.7}], "film's_bonds_changed_at_the_end": "none", "lasting_change_in_the_film_eV": 0.0}}, "cell 2": {"search": "10 paths that a learned potential proposed, 379 pulls (87 of them drawing together atoms of the film that had lost a bond) and 13 bands met 146 sites and 41 converged saddles, in 15,929 force calls, of which the last 3,748 gained little or nothing. It had gone on from a lower site that was found after it first ended.", "barrier_eV": {"r²SCAN": 2.22, "r²SCAN+rVV10": 2.2, "PBEsol": 1.84, "HSE06": 2.54, "DD-PBE0": 2.5}, "r²SCAN": {"lowest_site": {"film's_bonds_changed": {"broken": {"Si–C": 3}, "made": {"Si–Si": 1, "Si–C": 1}}, "neighbours_Å": "H 1.74, H 1.76, C 1.93, C 2.02", "cell's_moment_μB": 2.0, "guest's_Hirshfeld_moment_μB": 2.03, "highest_filled_level": {"over_the_film's_valence_edge_eV": 0.7, "share_on_the_guest": 0.61}, "lowest_empty_level": {"over_the_film's_valence_edge_eV": 1.52, "share_on_the_guest": 0.29}, "film's_strain_energy_eV": 1.86, "atoms_within_3.6_Å_of_the_guest_xyz": "H -0.70 0.37 1.54; H -1.48 -0.96 -0.05; C 1.09 1.53 -0.47; C 1.38 -1.24 0.81; Si 0.20 -0.77 2.20; Si -0.97 -1.99 -1.13; Si 2.09 0.73 -1.87; Si 1.14 -2.63 -0.46; H -0.39 2.38 1.88; H -2.56 1.60 0.53; C -1.00 -0.99 -2.75; Si -0.06 2.80 -1.37; H -1.94 -1.60 1.87; Si 1.95 2.21 1.12; Si 3.08 -0.57 0.71; C -1.20 -1.96 2.57; Si 0.76 -0.44 -3.34; H -3.09 0.27 -1.55; Si -2.21 0.54 -2.73; C 0.55 2.63 2.36"}, "highest_top": {"distance_from_the_lowest_site_Å": 6.2, "film's_bonds_changed_since_then": {"broken": {"Si–Si": 1, "Si–C": 1}, "made": {"Si–C": 3}}, "neighbours_Å": "H 1.58, H 1.68, H 1.73, H 1.96", "cell's_moment_μB": 2.0, "guest's_Hirshfeld_moment_μB": 1.85, "highest_filled_level": {"over_the_film's_valence_edge_eV": 1.37, "share_on_the_guest": 0.75}, "film's_strain_energy_eV": 1.06, "atoms_within_3.6_Å_of_the_guest_xyz": "H -0.23 -1.53 0.34; H 1.17 0.54 1.07; H 0.03 0.93 -1.46; H 1.26 -0.39 -1.45; Si -1.40 -0.89 1.42; C 0.71 1.82 -1.27; H -2.30 0.48 -0.71; H 0.08 2.52 -0.70; Si 0.51 0.69 2.48; C 2.02 -1.17 -1.46; H 2.24 -1.38 1.25; H -1.29 -2.44 -0.95; H 1.49 -2.12 -1.56; Si -2.11 1.61 1.52; C -0.42 -0.83 2.96; Si 2.39 2.07 -0.37; Si 3.10 -1.08 0.09; C -0.54 2.26 2.47; H 0.29 -1.67 2.94; C -3.34 0.18 -0.83"}, "hops": [{"top_eV": 2.05, "neighbours_at_the_top_Å": "H 1.57, H 1.67, C 1.95, C 2.06, Si 2.15", "next_site_eV": 1.55, "neighbours_there_Å": "H 1.61, H 1.67, C 1.93, C 2.04", "guest_moves_Å": 0.3, "film's_largest_move_Å": 1.8}, {"top_eV": 2.17, "neighbours_at_the_top_Å": "H 1.61, H 1.75, C 1.92, Si 2.04, C 2.29", "next_site_eV": 1.5, "neighbours_there_Å": "H 1.65, C 1.91, H 2.06, Si 2.19, C 2.59", "guest_moves_Å": 1.0, "film's_largest_move_Å": 2.1}, {"top_eV": 2.22, "neighbours_at_the_top_Å": "H 1.58, H 1.68, H 1.73, H 1.96", "next_site_eV": 0.65, "neighbours_there_Å": "H 1.76, C 1.88, Si 2.24, Si 2.37", "guest_moves_Å": 7.8, "film's_largest_move_Å": 1.4, "lesser_sites_passed": 8}, {"top_eV": 1.84, "neighbours_at_the_top_Å": "H 1.70, H 2.14, Si 2.28, Si 2.28", "next_site_eV": 1.29, "neighbours_there_Å": "H 1.71, H 1.98, H 2.11, H 2.19, Si 2.19, Si 2.32, C 2.45", "guest_moves_Å": 1.8, "film's_largest_move_Å": 1.5, "lesser_sites_passed": 1}, {"top_eV": 1.86, "neighbours_at_the_top_Å": "H 1.68, H 2.05, C 2.11, Si 2.32, Si 2.56, C 2.57", "next_site_eV": 1.23, "neighbours_there_Å": "H 1.69, H 1.85, C 2.02, H 2.03, Si 2.31", "guest_moves_Å": 1.2, "film's_largest_move_Å": 2.3}, {"top_eV": 2.04, "neighbours_at_the_top_Å": "H 1.70, C 2.03, H 2.04, H 2.15, Si 2.42, C 2.44, Si 2.64", "next_site_eV": 1.35, "neighbours_there_Å": "H 1.58, H 1.69, H 1.86, H 1.97, C 2.26", "guest_moves_Å": 4.8, "film's_largest_move_Å": 2.5, "lesser_sites_passed": 3}], "film's_bonds_changed_at_the_end": {"broken": {"Si–Si": 1, "Si–C": 1}, "made": {"Si–C": 3}}, "lasting_change_in_the_film_eV": -1.42}}, "cell 3": {"search": "189 pulls and 7 bands met 119 sites and 21 converged saddles, in 9,285 force calls, of which the last 4,031 gained little or nothing.", "barrier_eV": {"r²SCAN": 1.7, "r²SCAN+rVV10": 1.7, "PBEsol": 2.46, "HSE06": 1.53, "DD-PBE0": 1.56}, "r²SCAN": {"lowest_site": {"film's_bonds_changed": {"broken": {"Si–C": 1, "Si–H": 1}, "made": {"Si–H": 1}}, "neighbours_Å": "H 1.69, H 1.83, C 2.09, Si 2.22, Si 2.44, C 2.68", "cell's_moment_μB": 2.0, "guest's_Hirshfeld_moment_μB": 1.88, "highest_filled_level": {"over_the_film's_valence_edge_eV": 0.47, "share_on_the_guest": 0.54}, "lowest_empty_level": {"over_the_film's_valence_edge_eV": 2.36, "share_on_the_guest": 0.57}, "film's_strain_energy_eV": 1.5, "atoms_within_3.6_Å_of_the_guest_xyz": "H 1.05 -1.23 -0.50; H -1.12 -1.39 0.41; C -0.08 1.41 1.54; Si 1.97 0.06 -0.89; Si 0.51 -0.18 2.15; Si 0.65 2.11 -1.04; C -1.36 2.18 -0.76; Si -1.88 1.59 1.09; H -0.45 -0.19 -2.66; Si -2.05 -1.25 1.67; H -2.50 -0.85 -1.52; H 2.42 -0.33 -2.26; C -1.02 -0.68 3.14; C -0.94 0.56 -3.30; C -3.23 0.08 1.28; H 0.71 -3.29 -0.93; C 3.45 0.59 0.13; Si -2.27 1.43 -2.27; H -0.27 -3.07 1.79; C 1.70 3.17 0.08"}, "highest_top": {"distance_from_the_lowest_site_Å": 3.5, "film's_bonds_changed_since_then": {"broken": {"Si–C": 1, "Si–H": 2}, "made": {"Si–Si": 1}}, "neighbours_Å": "H 1.55, H 1.60, H 1.99, H 2.15, Si 2.35, Si 2.72", "cell's_moment_μB": 4.0, "guest's_Hirshfeld_moment_μB": 2.82, "highest_filled_level": {"over_the_film's_valence_edge_eV": 0.4, "share_on_the_guest": 0.65}, "film's_strain_energy_eV": 4.37, "atoms_within_3.6_Å_of_the_guest_xyz": "H 0.62 0.29 -1.40; H 1.00 -0.02 1.25; H -0.64 -1.59 1.00; H -2.03 -0.62 0.38; Si 1.43 1.85 0.25; C -1.68 -1.64 0.63; H 0.72 -2.09 -1.52; H 0.05 1.61 2.18; Si -1.47 2.25 0.38; C 0.07 2.46 1.48; H -1.30 -0.90 -2.57; Si -0.58 2.36 -1.86; C 0.23 -3.03 -1.22; H -0.75 1.32 -2.92; Si -1.60 -2.72 -0.98; H -1.22 0.22 3.15; C 1.20 2.87 -1.39; H 0.70 -3.36 -0.29; H 3.39 0.45 0.54; H -3.22 0.82 -1.17; H 3.20 0.63 -1.40; C -2.91 1.54 1.43"}, "hops": [{"top_eV": 1.7, "neighbours_at_the_top_Å": "H 1.55, H 1.60, H 1.99, H 2.15, Si 2.35, Si 2.72", "next_site_eV": 1.38, "neighbours_there_Å": "H 1.61, H 1.64, H 1.85, H 2.16", "guest_moves_Å": 5.2, "film's_largest_move_Å": 3.0, "lesser_sites_passed": 3}, {"top_eV": 1.45, "neighbours_at_the_top_Å": "H 1.62, H 1.77, H 1.81, H 1.99, H 2.00", "next_site_eV": 0.62, "neighbours_there_Å": "H 1.61, H 1.66, H 1.89, Si 2.31, Si 2.32", "guest_moves_Å": 3.4, "film's_largest_move_Å": 2.4, "lesser_sites_passed": 3}, {"top_eV": 1.44, "top_is": "the highest point of a pull or a band, as no saddle converged", "neighbours_at_the_top_Å": "H 1.60, H 1.94, Si 2.38, Si 2.88", "next_site_eV": 1.21, "neighbours_there_Å": "H 1.62, H 1.68, H 1.77, H 1.81", "guest_moves_Å": 3.2, "film's_largest_move_Å": 1.0}, {"top_eV": 1.66, "neighbours_at_the_top_Å": "H 1.61, H 1.82, H 1.86, H 1.95", "next_site_eV": 0.97, "neighbours_there_Å": "H 1.62, H 1.66, H 1.85", "guest_moves_Å": 2.9, "film's_largest_move_Å": 4.3}, {"top_eV": 1.16, "neighbours_at_the_top_Å": "H 1.61, H 1.76, H 1.82", "next_site_eV": 0.8, "neighbours_there_Å": "H 1.60, H 1.67, C 2.21, Si 2.51, C 2.64", "guest_moves_Å": 1.9, "film's_largest_move_Å": 0.9, "lesser_sites_passed": 1}], "film's_bonds_changed_at_the_end": {"broken": {"Si–C": 1, "Si–H": 2}, "made": {"Si–Si": 1, "Si–H": 1}}, "lasting_change_in_the_film_eV": 0.98}}}, "doubts": ["Some of these results are doubtful; see the notes after them."], "notes_on_the_results": {"doubts": ["At the lowest site in cell 2, the state in HSE06 and DD-PBE0 has a moment of about 4 μB, but the structure was found with 2.", "At the highest top in cell 3, in r²SCAN, r²SCAN+rVV10 and PBEsol, a hole lies in the film, or in a new bond between its anions.", "At the highest top in cell 3, in HSE06 and DD-PBE0, much of the spin lies in the film, away from the guest.", "At the highest top in cell 3, the state in r²SCAN and r²SCAN+rVV10 has a moment of about 4 μB, but the structure was found with 2.", "In cell 3 the guest leaves the film damaged, so a lower way probably exists, which may be a collective one."]}, "run_times": ["further relaxations at one charge, in r²SCAN at the searches' cutoff, in our DFT code, 3 runs (145 atoms): 175 to 251 s each on one H100.", "a stretch of the search for hops, in r²SCAN at the searches' cutoff, in our DFT code, 6 runs (145 atoms): 753 to 2,895 s each on one H100.", "bands that could complete a lower chain, in r²SCAN at the searches' cutoff, in our DFT code, 2 runs (145 atoms): 107 to 182 s each on one H100.", "single points in r²SCAN, with the search for lower states, in our DFT code, 11 runs (144 to 145 atoms): 52 to 970 s each on 8 vCPUs (AMD EPYC 9755).", "single points in r²SCAN, then r²SCAN+rVV10, then PBEsol, with the search for lower states, in our DFT code, 8 runs (145 atoms): 170 to 497 s each on 8 vCPUs (AMD EPYC 9755).", "single points in HSE06, then DD-PBE0, with the search for lower states, in our DFT code, 8 runs (145 atoms): 34 to 57 s each on one H100.", "relaxations of the film with the guest taken out, in r²SCAN at the searches' cutoff, in our DFT code, 4 runs (144 atoms): 141 to 235 s each on 4 vCPUs (AMD EPYC 9755).", "searches for saddles and their ends with a learned potential, and not DFT, 4 runs (145 atoms): 294 to 443 s each on one shared H100.", "saddles from proposed paths, in r²SCAN at the searches' cutoff, in our DFT code, 2 runs (145 atoms): 207 to 284 s each on one H100."]}